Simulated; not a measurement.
{"fragment": "Al(C2H5)3", "formula": "AlC6H15", "face": "CoAl(110)", "about": "Part of a network of reactions for the thermal atomic layer deposition of CoAl on itself. The slab was cut from the crystal at rev-vdW-DF2's lattice (a = 2.839 Å), and is 6.2 Å thick, with its lowest 50% of atoms held and Al and Co outermost. It's the face that NiAl and RhAl have lowest in rev-vdW-DF2, and its surface energy is 5% above that of CoAl's own lowest, (210), at the middle of the film's range of chemical potentials. In rev-vdW-DF2's tests of this slab with Cl, CO and an adatom, a finer k-mesh than the energies' moved an energy of adsorption by up to 0.02 eV (0.8%), a wider cell (where the site was the same) by 0.006 eV (0.3%), and more held layers by 0.04 eV (1.9%), where the percentages are of those energies' mean size. The clean slab has no moment in rev-vdW-DF2, but r²SCAN+rVV10 has a magnetic state that is 41 meV an atom lower, which isn't used.", "method": "Plane-wave PAW DFT. rev-vdW-DF2 made the structures and vibrations, from starts that learned potentials proposed, and r²SCAN+rVV10, optB88-vdW and RPBE are single points on those structures. optB88-vdW is close kin to rev-vdW-DF2, so their agreement shows little, and RPBE has no dispersion, so it binds large fragments too weakly. A star marks what is adsorbed. Each fragment is alone in its cell on a clean face, where a film that grows is crowded and rough. Energies are electronic, with no zero-point energy unless they say so. The slab is Al32Co32, with its lowest 32 atoms held, in a cell of 0.91 nm² by 25 Å, with a dipole correction. Its k-mesh is 2×2 shifted for structures and 3×3 shifted for energies, which are extrapolated from a Gaussian smearing of 0.2 eV. Each energy had a search for lower electronic states. rev-vdW-DF2's also tested for a magnet, and the other methods have spin only where it found one. Free molecules and solids were relaxed in rev-vdW-DF2 too, in cells and meshes of their own, and each method has one cutoff for them and the slab. Atoms count as bonded within 1.22 times the sum of their covalent radii plus 0.1 Å, and hollows of different stacking aren't told apart. Wavenumbers are with the slab held still, so by the reduced mass the stretch of a bond to one of its atoms is too low, by up to about half where that atom is much the lighter.", "search": "The learned potential PET-MAD relaxed 112 starts, which were made by bringing the free molecule down onto the face, and as that could put its centre on the slab, 72 more that were docked. It then tried 96 changes to the lowest. Another learned potential relaxed 144 more starts. DFT relaxed 5 of the proposed structures.", "known_errors": ["Against 9 binding energies of H, O and small molecules on Ru, Rh and Ir, derived from measurements, the mean absolute error was 0.33 eV (29% of the mean size) in rev-vdW-DF2, 0.49 (43%) in r²SCAN+rVV10, 0.33 (29%) in optB88-vdW and 0.29 (25%) in RPBE. In rev-vdW-DF2, all of them were too strong. RPBE's error is mostly that of NH₃ and two alkanes, which it binds too weakly or not at all. In rev-vdW-DF2, 7 differences between them of over 0.2 eV (0.61 on average) were 25% off, and 100% had the right sign. So rev-vdW-DF2 missed our pass mark (0.2 eV and 25%, with differences under 50% off and 85% right in sign). Trends between faces are barely tested. No measured case had a halogen, a precursor or a large ligand, or was on Mo or a compound.", "In all 26 whole reactions that were checked against tabulated enthalpies (of metal halides, carbonyls and RuO₄), all four methods put the way from the gaseous precursor to the film too far uphill, by a mean 1.6 to 1.9 eV a molecule (47% to 57% of the mean size). Their spread doesn't show this error, and how it's shared among the steps is unknown.", "A random 75 early fragments were searched again, about three times as hard and from another seed. In rev-vdW-DF2 that found a state over 0.1 eV lower (3% of a mean formation energy) in 6 of them, by at most 0.8 eV. The larger ones among them had had about 50 to 65 starts on PET-MAD, where later ones have 112."], "first_starts_that_became_something_else_on_PET-MAD": {"Al(C2H5)2* + C2H5*": 6}, "adsorption_energy_eV": {"reaction": "Al(C2H5)3(g) → Al(C2H5)3*", "rev-vdW-DF2": -1.7, "r²SCAN+rVV10": -1.89, "optB88-vdW": -1.68, "RPBE": -0.24, "range": "1.65 eV, 120% of their mean size (0.21 eV without RPBE)", "signs": "agree"}, "formation_energy_eV": {"reaction": "Al(solid) + 6 CH4(g) → Al(C2H5)3* + 4.5 H2(g)", "rev-vdW-DF2": 2.71, "r²SCAN+rVV10": 2.99, "optB88-vdW": 2.52, "RPBE": 4.72, "range": "2.20 eV, 68% of their mean size (0.47 eV without RPBE)", "signs": "agree"}, "desorption": {"about": "Whole, by detailed balance with an ideal gas, assuming that every collision sticks with no barrier, on 15 sites a nm². It may react sooner. The adsorbate's atoms vibrate harmonically on a rigid slab, with imaginary modes and those under 50 cm⁻¹ raised to that, which understates the entropy of what is loosely bound.", "°C": [200, 300, 400], "rev-vdW-DF2_zero_point_change_on_adsorbing_eV": 0.01, "free_energy_of_adsorption_at_10_Pa_eV": {"rev-vdW-DF2": [-0.27, 0.02, 0.3], "r²SCAN+rVV10": [-0.47, -0.18, 0.11], "optB88-vdW": [-0.25, 0.04, 0.32]}, "log10_rate_constant_per_s": {"rev-vdW-DF2": [1.0, 4.0, 6.1], "r²SCAN+rVV10": [-1.1, 2.3, 4.6], "optB88-vdW": [1.2, 4.2, 6.2], "range": [2.3, 1.9, 1.6]}, "unbound_at_this_structure_or_too_weakly_bound_for_a_rate_in": ["RPBE"]}, "in_rev-vdW-DF2": {"bonded": "Al to 2 Al and 2 Co; C to 1 Co", "bonds_to_the_slab_Å": {"Al1–Co(s)": [2.46, 2.68], "Al1–Al(s)": [2.85, 3.0], "C2–Co(s)": [2.11]}, "own_bonds_Å": {"Al1–C2": 2.46, "Al1–H4": 2.02, "C2–C5": 1.54, "Al1–C9": 2.01, "C9–C12": 1.54, "Al1–C16": 2.03, "C16–C19": 1.54}, "bader_charge_e": 0.14, "bader_charges_e": {"Al1": 2.0, "C2": -0.34, "C5": 0.0, "C9": -0.62, "C12": 0.03, "C16": -0.63, "C19": 0.03}, "work_function_eV": {"clean": 5.0, "with_it": 4.67}, "d_band_centre_of_the_bonded_atoms_when_clean_eV": -0.72, "largest_move_of_a_slab_atom_Å": 0.29, "wavenumbers_cm-1": "31 47 56 67 81 93 104 136 150 155 167 182 203 213 225 239 264 310 372 497 549 581 588 619 884 889 897 927 933 949 964 971 972 1147 1150 1161 1176 1210 1214 1355 1356 1359 1371 1386 1421 1431 1433 1436 1441 1444 1453 2771 2864 2869 2896 2899 2900 2901 2917 2933 2945 2954 2965 2973 2982 2995", "structure_Å": "Al1 0.00 0.00 2.03; C2 -1.20 -2.14 2.11; H3 -2.22 -2.56 2.13; H4 -1.36 -1.29 2.81; C5 -0.28 -3.16 2.82; H6 -0.50 -3.19 3.90; H7 0.79 -2.95 2.69; H8 -0.45 -4.18 2.44; C9 1.53 -0.45 3.26; H10 1.11 -0.97 4.13; H11 2.26 -1.15 2.81; C12 2.26 0.82 3.71; H13 1.58 1.53 4.22; H14 3.08 0.60 4.42; H15 2.71 1.37 2.87; C16 -1.29 1.22 3.01; H17 -2.23 1.43 2.47; H18 -0.76 2.19 3.03; C19 -1.63 0.77 4.45; H20 -2.20 1.54 4.99; H21 -2.24 -0.14 4.46; H22 -0.72 0.56 5.04; Al(s) -1.77 0.79 -0.05; Al(s) 1.54 -1.53 -0.04; Co(s) 0.70 0.79 -0.19; Co(s) -0.94 -1.58 0.09"}, "doubts": ["Some of these results are doubtful; see the notes after them."], "notes_on_the_results": {"doubts": ["In DFT 4 of its 5 starts didn't stay whole, and the lowest of those became Al(C2H5)2* + C2H5*, so this minimum may be a high and short-lived one, whose energy is no guide to how strongly the face binds it."]}, "run_times": ["a search for a fragment's poses with the learned potential PET-MAD (86 atoms): 1,463 s on 16 vCPUs (AMD EPYC).", "relaxations with a learned potential, and not DFT (86 atoms): 29 s on one shared H100.", "rev-vdW-DF2 relaxation of a slab, 6 runs (64 to 86 atoms): 17 to 295 s each on 16 vCPUs (AMD EPYC).", "rev-vdW-DF2 single point on a slab, with a search for lower electronic states, 3 runs (64 to 86 atoms): 11 to 368 s each on 16 vCPUs (AMD EPYC).", "r²SCAN+rVV10 single point on a slab, with a search for lower electronic states, 2 runs (64 to 86 atoms): 66 to 108 s each on 16 vCPUs (AMD EPYC).", "optB88-vdW single point on a slab, with a search for lower electronic states, 2 runs (64 to 86 atoms): 23 to 62 s each on 16 vCPUs (AMD EPYC).", "RPBE single point on a slab, with a search for lower electronic states, 2 runs (64 to 86 atoms): 18 to 43 s each on 16 vCPUs (AMD EPYC).", "rev-vdW-DF2 force constants of an adsorbate by finite differences in the DFT code, 4 runs (86 atoms): 422 to 622 s each on 16 vCPUs (AMD EPYC)."]}